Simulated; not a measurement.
{"formula": "MgMo3Se4", "space_group": "P-1", "property": "refractive index and optical absorption", "method": {"name": "r²SCAN by independent particles, moved to HSE06's gap, without excitons, local fields, phonons or spin–orbit coupling", "program": "dft", "known_error": "In our tests on 54 crystals with direct gaps over 1.2 eV, it missed the refractive index measured below the gap by 3% on average, while Abbe numbers were about a quarter too high, and absorption near the edge was often only half the measured."}, "notes": ["The onsets share the error of HSE06's gap. In our tests on 150 semiconductors to which it gave 1 to 4 eV, HSE06 missed the measured gap by 0.3 eV on average, and was up to about 1 eV too narrow in ionic ones.", "Coordinates of k are in the reciprocal axes of the conventional cell.", "The remaining notes are on the crystal's structure and ground state.", "The gap in r²SCAN is typically 20 to 30% too narrow, by our tests."], "caution": "Some of these results are doubtful; see the notes after them.", "values": {"refractive_index_at_long_wavelengths": 3.4, "electronic_permittivity": 11.6, "refractive_index_at_589_nm": 4.39, "refractive_index_at_589_nm_by_polarisation": {"at 46° from a": 4.07, "at 25° from c": 4.39, "at 30° from b": 4.71}, "birefringence_at_long_wavelengths": 0.133, "birefringence_at_589_nm": 0.641, "abbe_number": null, "onset_of_direct_absorption_at_1_per_μm_eV": 2.05, "onset_above_band_gap_eV": 0.13, "onset_of_direct_absorption_at_10_per_μm_eV": 2.14, "direct_absorption_at_589_nm_per_μm": 6.8, "efficiency_of_an_ideal_solar_cell_0.5_μm_thick_by_direct_absorption_percent": 19.9}, "structure": {"cell": {"a": 6.933, "b": 7.013, "c": 6.989, "alpha": 83.28, "beta": 91.98, "gamma": 82.85}, "sites": [["Mg", "1a", 0, 0, 0], ["Mg", "1f", 0.5, 0, 0.5], ["Mo", "2i", 0.043, 0.7526, 0.4156], ["Mo", "2i", 0.0779, 0.5317, 0.7541], ["Mo", "2i", 0.2551, 0.4176, 0.4508], ["Se", "2i", 0.1447, 0.1236, 0.2962], ["Se", "2i", 0.2168, 0.632, 0.1136], ["Se", "2i", 0.2872, 0.1921, 0.786], ["Se", "2i", 0.37, 0.6906, 0.6315]], "relaxed_in": "r²SCAN", "starting_structure": "a calculated one from the Alexandria database"}, "ground_state": {"method": "r²SCAN", "program": "dft", "energy_above_hull_meV_per_atom": 0, "magnetic_order": "none"}, "notes_on_the_results": {"notes": ["Every transition is moved up by 0.55 eV, which makes the least direct gap 2.05 eV, as in HSE06. The band gap in HSE06 is 1.92 eV, and without phonons nothing is absorbed between the two.", "The transition across r²SCAN's least direct gap, at a point near k = (0.48, −0.01, 0.3), is weak: its Kane energy 2|p|²/m is 0.37 eV, as a mean over polarisations. The first transition at that point whose mean Kane energy is 1 eV or more lies 1.17 eV higher. But absorption is strong just above that gap, so the transition across the least direct gap doesn't describe the edge.", "The polarisations' onsets lie close together: their spread, from where one reaches 1 per μm to where all do, is 0.04 eV.", "Up to 9 eV, the mean ε₂, smoothed by 0.1 eV, has a peak of 17 at 4.3 eV.", "Light of 589 nm lies above the direct gap, so the index there is the real part of a complex one, which we haven't tested and which can change fast with the wavelength. The mean index rises by 0.2980 from 656 to 486 nm, for an Abbe number of 11.4, which doesn't count, since the crystal absorbs at or near those wavelengths.", "Sunlight (AM1.5G) offers 16.5 mA/cm² above the band gap of 1.92 eV, of which a film 500 nm thick on a mirror, with no reflection at its front, absorbs 13.4 by direct transitions. With only the radiative loss of a perfect absorber with that gap, a film's efficiency would be 19.9%.", "The remaining notes are on the crystal's structure and ground state.", "The crystal's relaxation began in space group P-1 with 32 atoms in the primitive cell, and ended within 0.03 Å of a smaller cell in that group."]}, "run_times": {"this_property": ["HSE06 single point with band energies (16 atoms, 48 k-points, bands at 13 k-points): 50 s on 32 vCPUs (Intel Xeon).", "r²SCAN single point with independent-particle optics (16 atoms, 54 k-points, 210 bands, k·p interpolation between the k-points): 3.4 min on 4 vCPUs (Intel Xeon).", "r²SCAN single point with independent-particle optics (16 atoms, 54 k-points, 1 k-point for the optics, 57 empty bands): 67 s on 4 vCPUs (Intel Xeon).", "Together these used 45 vCPU-minutes."]}}